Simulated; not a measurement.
{"formula": "Y2Rh3IrSi4", "space_group": "P-4m2", "property": "Mössbauer parameters", "of": {"nucleus": "193Ir"}, "method": {"name": "r²SCAN", "program": "dft", "known_error": "These runs use's own PAW data, which differ from the ground state's."}, "notes": ["Spin–orbit coupling is left out, which can move the gradients at and beside Ir. In our tests it moved some heavy elements' by next to nothing, and Bi's in Bi₂Se₃ by over half."], "structure": {"cell": {"a": 4.099, "c": 9.774}, "sites": [["Y", "2g", 0, 0.5, 0.2553], ["Rh", "1a", 0, 0, 0], ["Rh", "2g", 0, 0.5, 0.6273], ["Ir", "1b", 0.5, 0.5, 0], ["Si", "1c", 0.5, 0.5, 0.5], ["Si", "1d", 0, 0, 0.5], ["Si", "2g", 0, 0.5, 0.8697]], "relaxed_in": "r²SCAN", "starting_structure": "a calculated one from the Alexandria database"}, "values": {"sites": {"Ir": {"isomer_shift_mm_per_s": 0.19, "quadrupole_splitting_mm_per_s": 1.41, "Vzz_1e21_V_per_m2": 9.12, "asymmetry": 0, "Vzz_axis": "along c"}}}, "ground_state": {"method": "r²SCAN", "program": "dft", "energy_above_hull_meV_per_atom": 64, "magnetic_order": "none"}, "notes_on_the_results": {"notes": ["The parameters are for atoms at rest. Velocities are for the γ ray of 73 keV. The splitting has the sign of eQVzz, for the ground level's tabulated quadrupole moment Q of +751 mb (Stone, IAEA, INDC(NDS)-0833, 2021).", "By Löwdin's projections in the DFT code, Ir's d orbitals hold 8.10 electrons, and dxy + dx²−y² − (dxz + dyz)/2 − dz² is −0.16, with z along the axis of Vzz. These counts move charge from anions to cations, so they compare only between sites with like neighbours, and to about 0.03 electron. A positive imbalance makes Vzz more positive, but uneven p orbitals, which aren't counted, often outweigh it.", "The isomer shift is against Ir metal, from the density at the nucleus by a straight line that is fitted to the measured shifts of 7 sites. So few sites make the known error itself unsure, and five of them are complex ions, which we calculated in salts of our own choice.", "The remaining notes are on the crystal's structure and ground state.", "Another structure of this formula, one built by analogy with a form of La₂Rh₃IrGe₄, in space group P-4m2 too but with its atoms arranged differently, lies 64 meV per atom below the crystal."]}, "run_times": {"this_property": ["r²SCAN single point with electric field gradients (10 atoms, 2,352 k-points): 2.1 min on 4 vCPUs (Intel Xeon).", "r²SCAN single point with electric field gradients on a coarser k-mesh as a check (10 atoms, 1,152 k-points): 31 s on 4 vCPUs (Intel Xeon).", "r²SCAN single point (10 atoms, 576 k-points): 46 s on 4 vCPUs (Intel Xeon).", "Together these used 14 vCPU-minutes."]}}